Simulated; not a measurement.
{"formula": "BaAuPuS3", "space_group": "Cmcm", "property": "magnetic ground state among collinear orders", "method": {"name": "r²SCAN", "program": "dft", "known_error": "On compounds of Ce, Yb and the actinides in our tests, it told rightly whether a magnet has a net moment or is an antiferromagnet in 29 of 41, and gave moments to 30 of 43 that have no magnetic order."}, "notes": ["The moments are spins alone, and a site's is that within a sphere whose radius is about 0.4 of its atom's shortest bond.", "A label such as S1 counts that element's sites, in the structure's order.", "The values with spin–orbit coupling rest on a further run, with no atom moved and the spins started along c. All the others leave it out. A small change in an actinide's spin doesn't show that the coupling matters little.", "A partly filled 5f shell has several states in r²SCAN, and a calculation can end in one that is up to 0.1 eV per atom above the lowest, with another gap and another ranking of the magnetic orders.", "The moments on plutonium are the spins alone, without the orbital moment, which opposes the spin and is usually as large or larger. The real moments on plutonium, and their order, may be quite different, or they may vanish. With five 5f electrons plutonium's real moment is about 1 μB at most, and with six it is zero, so a larger spin here doesn't mean a larger real moment.", "r²SCAN puts the filled 5f levels of plutonium too high and the empty ones too low, so the real gap may be much wider than r²SCAN's."], "caution": "Some of these results are doubtful; see the notes after them.", "structure": {"cell": {"a": 4.158, "b": 13.761, "c": 10.475}, "sites": [["Ba", "4c", 0, 0.2537, 0.25], ["Au", "4c", 0, 0.539, 0.25], ["Pu", "4a", 0, 0, 0], ["S", "4c", 0, 0.9233, 0.25], ["S", "8f", 0, 0.3638, 0.5527]], "relaxed_in": "r²SCAN", "starting_structure": "a calculated one from the Alexandria database"}, "values": {"magnetic_order": "ferromagnetic", "kind_of_order_is_decided_in_this_method": false, "net_moment_μB_per_formula_unit": 5.0, "magnetisation_T": 0.39, "site_moments_μB": {"Pu": 4.77, "S1": -0.04, "S2": -0.04}, "with_spin_orbit": {"sizes_of_spin_moments_μB": {"Pu": 4.6}, "net_spin_moment_μB_per_formula_unit": 4.86}, "without_it_on_the_same_k_points": {"sizes_of_spin_moments_μB": {"Pu": 4.77}, "net_spin_moment_μB_per_formula_unit": 5.0}, "list_of_orders": null}, "ground_state": {"method": "r²SCAN", "program": "dft", "energy_above_hull_meV_per_atom": 40}, "notes_on_the_results": {"notes": ["A run with spin–orbit coupling can settle in several states, so it was started both afresh and from the saved density of a run without the coupling. The start from the density gives the values with the coupling, since it ended 71 meV per Pu atom below the fresh start, which had a gap of 0.44 eV. The run without the coupling on the same k-mesh was started from the saved density too, since a fresh one doesn't reliably find the ground state. These starts can't rule out a still lower state. Each run that read the density was on the DFT code, and its time includes a repeat of the run that saved it.", "The magnetic order is undecided, since the lowest states are too close to rank with confidence. One of them has opposed spins and no net moment, and the values are for another.", "This is the lowest state found from nine collinear starts. With the full k-points, and relaxed only where that promised a gain, the best other state lies 0.2 meV per Pu higher.", "The rougher runs and the final ones disagree by far more than their k-points explain, so they probably reached different fillings of the orbitals. So the differences from parallel spins in rougher runs aren't couplings of the spins, and the order is in doubt."]}}